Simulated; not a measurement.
{"formula": "LaMn7O12", "space_group": "C2/m", "property": "relaxed structure and formation energy", "method": {"name": "r²SCAN+U (U = 1.7 eV on Mn)", "program": "dft", "known_error": "On oxides and halides with a U in our tests, it missed measured formation enthalpies by 0.03 eV per atom and volumes by 1% on average. Its competing phases and elements may have used any of our builds. Put on one zero, their energies agreed within 0.13 meV per atom in nine of ten, but about one magnetic run in fifty ended in another state."}, "notes": ["A learned potential took the relaxation's first steps, and DFT finished it. No distortion of lower symmetry was looked for, except any that an order of spins or orbitals brings, so the crystal may be unstable against one.", "The hull is built from a list of measured and predicted phases of these elements, in the same method. Most of those were relaxed by a learned potential and then loosely by DFT, which in a few left the potential's cell as it was.", "The energies of the metals with a U, and of O₂, F₂ and Cl₂, each have a shift that is fitted to measured formation enthalpies.", "The states at the Fermi level are averaged over about 0.1 eV.", "A label such as Mn1 counts that element's sites, in the structure's order.", "The formation energy is relative to double hcp La, Mn's fitted energy and O₂'s fitted energy.", "r²SCAN+U can choose the wrong magnetic order, or give one to a crystal that really has none."], "caution": "Some of these results are doubtful; see the notes after them.", "values": {"formation_energy_eV_per_atom": -2.272, "energy_above_hull_meV_per_atom": 7, "band_gap_eV": 0.0, "states_at_fermi_level_per_eV_per_atom": 0.14, "unenhanced_sommerfeld_coefficient_mJ_per_K2_per_mol_of_atoms": 0.32, "density_g_per_cm3": 5.65, "volume_Å3_per_atom": 10.51, "magnetic_order": "ferromagnetic", "kind_of_order_is_decided_in_this_method": false, "net_moment_μB_per_formula_unit": 28.0, "dimensions_of_bonding": 3, "is_polar": false, "nearest_neighbours_Å": {"Mn–O": 1.94, "La–O": 2.63}, "neighbours": {"La": "12 O at 2.63 to 2.69 Å [LaO₁₂ icosahedron]", "Mn1": "4 O at 1.94 Å [MnO₄ square, angles 85 to 95°]", "Mn2 and Mn3": "8 O (4 at 1.94 to 1.95 and 4 at 2.81 to 2.82 Å) [MnO₄ square, angles 85 to 95°; 4 more O at 3.34 to 3.38 Å]", "Mn4 and Mn5": "6 O at 1.95 to 2.07 Å [MnO₆ octahedron]", "O1 and O2": "3 Mn at 1.94 to 2.00 Å and 1 La at 2.63 to 2.69 Å", "O3 and O4": "4 Mn (3 at 1.94 to 2.07 and 1 at 2.81 to 2.82 Å) and 1 La at 2.66 to 2.67 Å"}, "shortest_distances_of_other_pairs_Å": {"La–Mn": 3.24, "Mn–Mn": 3.24}, "lowest_mixture_of_other_formulas": [{"formula": "LaMn2O5", "space_group": "Pbam", "share_of_atoms": 0.4, "formation_energy_eV_per_atom": -2.631, "structure_is_from": "the Materials Project"}, {"formula": "Mn3O4", "space_group": "I4_1/amd", "share_of_atoms": 0.35, "formation_energy_eV_per_atom": -2.061}, {"formula": "Mn2O3", "space_group": "Pbca", "share_of_atoms": 0.25, "formation_energy_eV_per_atom": -2.018, "structure_is_from": "the Materials Project"}], "energy_above_that_mixture_meV_per_atom": 7}, "measured": ["The measured magnetic order is ferrimagnetic, at 1.5 K, by neutron diffraction, on a polycrystal (Johnson et al., arXiv:1808.09155, 2018).", "The measured net moment is 4 μB per formula unit, a remanent moment, at a low temperature, by magnetisation measurements, on a polycrystal (Johnson et al., arXiv:1808.09155, 2018).", "The measured ordered moment of its Mn atoms is 3.86 μB, the largest, on the A-site manganese, at 1.5 K, by neutron diffraction, on a powder (Johnson et al., arXiv:1808.09155, 2018).", "The measured Curie temperature is about 79.5 K, by magnetic susceptibility, on a polycrystal (Johnson et al., arXiv:1808.09155, 2018).", "The measured Néel temperature is 78 K, for the manganese on the B sites (quoted by Gauzzi et al., arXiv:1106.4455, 2011).", "A real order can be non-collinear, or repeat over a longer distance than any of the few arrangements that are calculated.", "A measured moment includes the orbital part, which a calculation without spin–orbit coupling leaves out.", "An ordered moment that is measured by neutrons includes the orbital part, and in an antiferromagnet is lowered by zero-point fluctuations of the spins, while a calculated one is the spin within a sphere.", "Measured: net moment 0.2 μB/atom (a remanent moment, at a low temperature, by magnetisation measurements, on a polycrystal)."], "structure": {"cell": {"a": 10.565, "b": 7.473, "c": 7.477, "beta": 134.61}, "sites": [["La", "2a", 0, 0, 0], ["Mn", "2b", 0, 0.5, 0], ["Mn", "2c", 0, 0, 0.5], ["Mn", "2d", 0, 0.5, 0.5], ["Mn", "4e", 0.25, 0.25, 0], ["Mn", "4f", 0.25, 0.25, 0.5], ["O", "4i", 0.1726, 0, 0.8651], ["O", "4i", 0.1776, 0, 0.4879], ["O", "8j", 0.0081, 0.3096, 0.8327], ["O", "8j", 0.1905, 0.3242, 0.6874]], "relaxed_in": "r²SCAN+U (U = 1.7 eV on Mn)", "before_relaxation": {"source": "a calculated one from the Materials Project", "space_group": "C2/m", "cell": {"a": 10.709, "b": 7.57, "c": 7.61, "beta": 134.71}, "sites": [["La", "2a", 0, 0, 0], ["Mn", "2b", 0, 0.5, 0], ["Mn", "2c", 0, 0, 0.5], ["Mn", "2d", 0, 0.5, 0.5], ["Mn", "4e", 0.25, 0.25, 0], ["Mn", "4f", 0.25, 0.25, 0.5], ["O", "4i", 0.1715, 0, 0.8658], ["O", "4i", 0.1787, 0, 0.4896], ["O", "8j", 0.0086, 0.3088, 0.8332], ["O", "8j", 0.1906, 0.3245, 0.6855]]}}, "notes_on_the_results": {"notes": ["Through its 12 O, La shares faces with 8 Mn, edges with 6 Mn, and corners with 8 Mn. Through its 4 to 8 O, each Mn shares faces with 0 to 2 La, edges with 0 to 2 La and 2 to 12 Mn, and corners with 0 to 4 La and 0 to 8 Mn.", "Another structure of this formula, one from the Materials Project in space group Im-3, is level with the crystal, and has nearly the same volume.", "Occupations of the d shells' natural orbitals, out of 1 for each spin, with U = 1.7 eV on Mn: Mn1, majority 1.00, 0.99 × 2, 0.97, 0.56 and minority 0.25, 0.09, 0.08, 0.05 × 2; Mn2, majority 1.00, 0.99 × 2, 0.98, 0.57 and minority 0.24, 0.09, 0.08, 0.05 × 2; Mn3, majority 1.00, 0.99 × 2, 0.98, 0.57 and minority 0.24, 0.09, 0.08, 0.05 × 2; Mn4, majority 0.99 × 3, 0.81, 0.65 and minority 0.21, 0.18, 0.08, 0.07, 0.06. Other sites are left out.", "The electrons with a U may settle in several states, and this is the lowest that a search found in this cell.", "The crystal comes out as a metal with its U, which suits insulators: a U favours moments, and an order of charges or orbitals that would open a gap can be missed."]}, "run_times": {"relaxation_and_ground_state": ["r²SCAN+U single point, 4 runs (20 atoms, spin-polarised): from 8 s (3×3×3 k-mesh, light settings) to 19 s (45 k-points) on 4 vCPUs (AMD EPYC), summing to 52 s.", "r²SCAN+U single point, 46 runs (spin-polarised): from 10 s (20 atoms, 5×5×5 k-mesh, light settings) to 43 s (40 atoms, 90 k-points, light settings) on 16 vCPUs, summing to 19 min.", "r²SCAN+U search for the lowest filling of the orbitals, 2 runs (20 atoms, 16 k-points, spin-polarised, light settings): 10 to 27 s each on 4 vCPUs (AMD EPYC).", "r²SCAN+U relaxation, 6 runs (20 atoms, spin-polarised): from 39 s (448 k-points, 2 steps) to 57 s (192 k-points, 8 steps) on 16 vCPUs, summing to 4.7 min.", "r²SCAN+U single point with band energies, 2 runs (20 atoms, 448 k-points, spin-polarised): 46 s (bands at 32 k-points) and 62 s (bands at 282 k-points) on 16 vCPUs (AMD EPYC).", "Together these used 6.8 vCPU-hours."]}}